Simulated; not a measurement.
{"step": "Hf(NH)Cl3* → Hf(HCl)NCl2*", "face": "HfN(100)", "about": "Part of a network of reactions for the thermal atomic layer deposition of HfN on itself. The slab was cut from the crystal at rev-vdW-DF2's lattice (a = 4.529 Å), and is 6.9 Å thick, with its lowest 50% of atoms held and Hf and N outermost. In rev-vdW-DF2 it had the lowest surface energy of 6 endings with the film's own formula, of 6 low-index faces that aren't polar, each in its smallest cell. In rev-vdW-DF2's tests of this slab with Cl, CO and an adatom, a finer k-mesh than the energies' moved an energy of adsorption by up to 0.02 eV (1.1%), a wider cell (where the site was the same) by 0.01 eV (0.6%), and more held layers by 0.07 eV (3.0%), where the percentages are of those energies' mean size. Its low work function can bring the program's warning of density in the vacuum, but 7.5 Å more vacuum moved the energies of NH₃, NH₂ and Br by at most 0.001 eV (0.1% of their binding). Vibrations are taken on a rigid slab, so by the reduced mass the stretch of a bond to one of its N, other than H's, can be a quarter or more too low.", "method": "Plane-wave PAW DFT in our DFT code. rev-vdW-DF2 made the structures and vibrations, from starts that learned potentials proposed, and r²SCAN+rVV10, optB88-vdW and RPBE are single points on those structures. optB88-vdW is close kin to rev-vdW-DF2, so their agreement shows little, and RPBE has no dispersion, so it binds large fragments too weakly. A star marks what is adsorbed. Each fragment is alone in its cell on a clean face, where a film that grows is crowded and rough. Energies are electronic, with no zero-point energy unless they say so. The slab is Hf40N40, with its lowest 40 atoms held, in a cell of 1.03 nm² by 25 Å, with a dipole correction. Its k-mesh is 2×2 shifted for structures and 3×3 for energies, which are extrapolated from a Gaussian smearing of 0.2 eV. Each energy had a search for lower electronic states. rev-vdW-DF2's also tested for a magnet, and the other methods have spin only where it found one. Wavenumbers are with the slab held still, so by the reduced mass the stretch of a bond to one of its atoms is too low, by up to about half where that atom is much the lighter. Reactants and products are each at their lowest found, and apart, from runs that aren't among those timed here. Atoms count as bonded within 1.22 times the sum of their covalent radii plus 0.1 Å, and hollows of different stacking aren't told apart.", "search": "The learned potential PET-MAD began 36 scans and 80 guesses with the bonds half made, and refined the lowest. DFT tried 1 of the lowest paths, and a lower one may exist. Moves between sites and conformers are taken to be faster than the step. One calculator jumped between all these structures, which is the likely cause of any warning on its trajectory's energy.", "known_errors": ["Against 15 barriers of small molecules on Ru, Rh, Ir and NiAl, derived from measurements (three are those of functionals that match molecular beams, one of them RPBE), the mean absolute error was 0.41 eV (46% of the mean size) in rev-vdW-DF2, 0.50 (55%) in r²SCAN+rVV10, 0.35 (39%) in optB88-vdW and 0.16 (18%) in RPBE. On average rev-vdW-DF2 put the 7 from the gas 0.56 eV (77%) too low, the 5 splittings on the surface 0.29 eV (31%) too low and the 3 recombinations 0.28 eV (22%) too high. In rev-vdW-DF2, 29 differences between them of over 0.2 eV (0.87 on average) were 58% off, and 86% had the right sign. So rev-vdW-DF2 missed our pass mark (0.2 eV and 25%, with differences under 50% off and 85% right in sign). RPBE met it. Trends between faces are barely tested. No measured case had a halogen, a precursor or a large ligand, or was on Mo or a silicide.", "In all 26 whole reactions that were checked against tabulated enthalpies (of metal halides, carbonyls and RuO₄), all four methods put the way from the gaseous precursor to the film too far uphill, by a mean 1.6 to 1.9 eV a molecule (47% to 57% of the mean size). Their spread doesn't show this error, and how it's shared among the steps is unknown.", "A random 162 steps were searched again on PET-MAD alone, about three times as hard and from another seed. In rev-vdW-DF2 its top was over 0.1 eV lower (about 14% of a typical barrier) in 24, and that much higher in 11. Only 10 of the lower ones were converged saddles that lead to the products, and those were at most 0.5 eV lower.", "As a test of the program alone, VASP made r²SCAN+rVV10 single points on the same structures for 1099 steps of smaller fragments without spin. Its barriers differed from our DFT code's by a mean 0.004 eV (0.6% of their mean size), and by at most 0.03."], "outcome": "On the lowest proposed path DFT found no saddle, and its products relaxed straight back to the reactants. The path may rise further, so the barrier is a lower bound for it. The top is no stationary point: DFT relaxed it with its reacting coordinates held where PET-MAD's path was highest, and with springs on any other bond within the adsorbate that was about to part.", "reaction_energy_eV": {"rev-vdW-DF2": 3.13, "r²SCAN+rVV10": 3.34, "optB88-vdW": 3.16, "RPBE": 3.08, "range": "0.26 eV, 8% of their mean size (0.21 eV without RPBE)", "signs": "agree"}, "in_rev-vdW-DF2": {"apart": {"Hf(NH)Cl3*": "Hf to 4 Hf and 1 N; Cl to 1 Hf (×3); N to 1 Hf", "Hf(HCl)NCl2*": "Hf to 4 Hf and 1 N; Cl to 1 Hf (×3); N to 1 Hf"}, "along_the_path": {"before": {"eV_against_the_top_on_the_structures_mesh": -3.17, "parting_N5–H6_Å": 1.02, "forming_Cl2–H6_Å": 5.34, "bonded": "Hf to 4 Hf and 1 N; Cl to 1 Hf (×3); N to 1 Hf"}, "top": {"eV_against_the_top_on_the_structures_mesh": 0.0, "parting_N5–H6_Å": 2.68, "forming_Cl2–H6_Å": 1.29, "bonded": "Hf to 4 Hf and 1 N; Cl to 1 Hf (×2); N to 1 Hf"}}, "at_the_top": {"bonds_to_the_slab_Å": {"Hf1–N(s)": [2.16], "Hf1–Hf(s)": [3.0, 3.28, 3.28, 3.46], "Cl3–Hf(s)": [2.65], "Cl4–Hf(s)": [2.64], "N5–Hf(s)": [2.01]}, "own_bonds_Å": {"Hf1–Cl2": 2.91, "Hf1–Cl3": 2.52, "Hf1–Cl4": 2.52, "Hf1–N5": 1.87, "Cl2–H6": 1.29}, "bader_charge_e": -0.93, "bader_charges_e": {"Hf1": 1.9, "Cl2": -0.31, "Cl3": -0.72, "Cl4": -0.72, "N5": -1.39, "H6": 0.33}, "work_function_eV": {"clean": 2.87, "with_it": 3.21}, "d_band_centre_of_the_bonded_atoms_when_clean_eV": 1.44, "largest_move_of_a_slab_atom_Å": 0.31, "wavenumbers_cm-1": "280i 264i 54 65 72 84 84 110 124 157 187 191 254 266 274 585 750 2851", "structure_Å": "Hf1 0.00 0.00 2.25; Cl2 0.09 0.16 5.16; Cl3 -2.38 0.75 2.59; Cl4 2.03 -1.45 2.59; N5 0.84 1.67 2.15; H6 0.65 1.26 4.79; Hf(s) -2.18 0.85 -0.05; Hf(s) 0.97 1.93 0.16; Hf(s) 1.99 -1.23 -0.05; Hf(s) -1.14 -2.27 -0.10; N(s) -0.09 -0.18 0.10"}}, "notes": ["In RPBE the top lies below the reactants or the products, so the barrier is only the rise to the higher of those."], "run_times": ["a search for a fragment's poses with the learned potential PET-MAD (86 atoms): 547 s on 16 vCPUs (AMD EPYC).", "a search for a step's saddles with the learned potential PET-MAD (86 atoms): 1,141 s on 16 vCPUs (Intel Xeon).", "rev-vdW-DF2 search for a saddle and its ends in our DFT code, with the learned potential PET-MAD choosing the steps (86 atoms): 2,147 s on 16 vCPUs (Intel Xeon).", "rev-vdW-DF2 relaxation of a slab in our DFT code (80 atoms): 41 s on 16 vCPUs (AMD EPYC).", "rev-vdW-DF2 single point on a slab in our DFT code, with a search for lower electronic states, 3 runs (80 to 86 atoms): 50 to 641 s each on 16 vCPUs (AMD EPYC, Intel Xeon).", "r²SCAN+rVV10 single point on a slab in our DFT code, with a search for lower electronic states, 2 runs (80 to 86 atoms): 185 to 371 s each on 16 vCPUs (AMD EPYC, Intel Xeon).", "optB88-vdW single point on a slab in our DFT code, with a search for lower electronic states, 2 runs (80 to 86 atoms): 68 to 150 s each on 16 vCPUs (AMD EPYC, Intel Xeon).", "RPBE single point on a slab in our DFT code, with a search for lower electronic states, 2 runs (80 to 86 atoms): 60 to 111 s each on 16 vCPUs (AMD EPYC, Intel Xeon).", "rev-vdW-DF2 force constants of an adsorbate by finite differences in our DFT code (86 atoms): 1,429 s on 16 vCPUs (AMD EPYC)."]}